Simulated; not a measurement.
{"formula": "AgBiO2", "space_group": "P2_1/m", "property": "infrared spectrum", "method": {"name": "r²SCAN+rVV10, from the harmonic vibrations at Γ and the Born charges, with the response to a field in r²SCAN", "program": "dft", "known_error": "In our tests of r²SCAN on 200 measured infrared and Raman lines of 41 crystals, half of the frequencies were within 1.6% and nine in ten within 7%, soft ones worst, but no intensity was compared with a measurement."}, "notes": ["By symmetry, the optical modes are 8Ag + 4Bg, seen in Raman spectra alone; and 3Au + 6Bu, seen in infrared spectra alone.", "Only a few kinds of bond are examined in naming a mode's motion, so it may also stretch others.", "The lines are at their harmonic, transverse frequencies. Stability away from Γ wasn't calculated. Intensities are areas, averaged over directions and for a mole of the formula as it's written. A relative one has the largest as 100, and is null where symmetry forbids the line. Brackets give the direction of the field that is absorbed. Only the main shares of the kinetic energy are given.", "The values leave out spin–orbit coupling.", "The remaining notes are on the crystal's structure and ground state.", "r²SCAN+rVV10 puts Cu's and Ag's filled d levels too high, so such a compound's gap is typically 0.8 to 1.5 eV too narrow, and can close."], "caution": "The crystal's structure or ground state is in some doubt; see the notes after the results.", "structure": {"cell": {"a": 6.559, "b": 3.518, "c": 6.711, "beta": 116.16}, "sites": [["Ag", "2e", 0.0282, 0.25, 0.1793], ["Bi", "2e", 0.4337, 0.25, 0.7368], ["O", "2e", 0.3775, 0.25, 0.3051], ["O", "2e", 0.6827, 0.25, 0.0783]], "relaxed_in": "r²SCAN+rVV10", "starting_structure": "a calculated one from the Materials Project"}, "values": {"infrared_active_lines": 9, "strongest_line_cm-1": 198, "its_intensity_km_per_mol": 800, "total_intensity_km_per_mol": 2668, "highest_polar_longitudinal_frequency_cm-1": 635, "lines": [{"frequency_cm-1": 62, "symmetry": "Bg", "relative_intensity": null, "raman_active": true, "kinetic_energy": "Bi 98%"}, {"frequency_cm-1": 62, "symmetry": "Au (∥ b)", "relative_intensity": 6, "raman_active": false, "kinetic_energy": "Ag 64%, Bi 35%"}, {"frequency_cm-1": 71, "symmetry": "Bu (⊥ b)", "relative_intensity": 4, "raman_active": false, "kinetic_energy": "Ag 65%, Bi 35%"}, {"frequency_cm-1": 80, "symmetry": "Ag", "relative_intensity": null, "raman_active": true, "kinetic_energy": "Bi 58%, Ag 34%"}, {"frequency_cm-1": 96, "symmetry": "Bg", "relative_intensity": null, "raman_active": true, "kinetic_energy": "Ag 99%"}, {"frequency_cm-1": 119, "symmetry": "Ag", "relative_intensity": null, "raman_active": true, "kinetic_energy": "Ag 91%"}, {"frequency_cm-1": 132, "symmetry": "Ag", "relative_intensity": null, "raman_active": true, "kinetic_energy": "Bi 63%, Ag 33%"}, {"frequency_cm-1": 148, "symmetry": "Ag", "relative_intensity": null, "raman_active": true, "kinetic_energy": "Bi 60%, O 21%, Ag 19%"}, {"frequency_cm-1": 187, "symmetry": "Bu (⊥ b)", "relative_intensity": 78, "raman_active": false, "kinetic_energy": "O 85%"}, {"frequency_cm-1": 198, "symmetry": "Au (∥ b)", "relative_intensity": 100, "raman_active": false, "kinetic_energy": "O 91%", "motion": "stretches Bi–O"}, {"frequency_cm-1": 201, "symmetry": "Bu (⊥ b)", "relative_intensity": 3, "raman_active": false, "kinetic_energy": "Ag 52%, Bi 35%"}, {"frequency_cm-1": 293, "symmetry": "Bg", "relative_intensity": null, "raman_active": true, "kinetic_energy": "O 99%", "motion": "stretches Bi–O"}, {"frequency_cm-1": 299, "symmetry": "Ag", "relative_intensity": null, "raman_active": true, "kinetic_energy": "O 81%"}, {"frequency_cm-1": 348, "symmetry": "Au (∥ b)", "relative_intensity": 28, "raman_active": false, "kinetic_energy": "O 99%", "motion": "stretches Bi–O"}, {"frequency_cm-1": 371, "symmetry": "Bg", "relative_intensity": null, "raman_active": true, "kinetic_energy": "O 99%", "motion": "stretches Bi–O"}, {"frequency_cm-1": 383, "symmetry": "Ag", "relative_intensity": null, "raman_active": true, "kinetic_energy": "O 95%", "motion": "stretches Bi–O"}, {"frequency_cm-1": 424, "symmetry": "Bu (⊥ b)", "relative_intensity": 46, "raman_active": false, "kinetic_energy": "O 92%", "motion": "stretches Bi–O"}, {"frequency_cm-1": 483, "symmetry": "Bu (⊥ b)", "relative_intensity": 10, "raman_active": false, "kinetic_energy": "O 99%", "motion": "stretches Ag–O and Bi–O"}, {"frequency_cm-1": 539, "symmetry": "Ag", "relative_intensity": null, "raman_active": true, "kinetic_energy": "O 96%", "motion": "stretches Ag–O and Bi–O"}, {"frequency_cm-1": 578, "symmetry": "Bu (⊥ b)", "relative_intensity": 58, "raman_active": false, "kinetic_energy": "O 92%", "motion": "stretches Ag–O and Bi–O"}, {"frequency_cm-1": 580, "symmetry": "Ag", "relative_intensity": null, "raman_active": true, "kinetic_energy": "O 95%", "motion": "stretches Ag–O and Bi–O"}]}, "ground_state": {"method": "r²SCAN+rVV10", "program": "dft", "energy_above_hull_meV_per_atom": 26, "magnetic_order": "none"}, "notes_on_the_results": {"notes": ["The Born charges, as means over directions and each element's atoms, are 0.87 for Ag, 4.14 for Bi and −2.50 for O. A line's dipole needn't follow from the mean Born charges, since their principal values run from 0.31 to 1.96 for Ag, from 2.26 to 5.21 for Bi and from −3.12 to −1.78 for O.", "The remaining notes are on the crystal's structure and ground state.", "Learned potentials relaxed some other structures of this formula and put them higher, and DFT didn't calculate them, so one may still be lower."]}, "run_times": {"this_property": ["r²SCAN+rVV10 finite-difference Γ-point phonons with their ground state (8 atoms, 112 k-points): 47 s on 16 vCPUs (AMD EPYC).", "r²SCAN DFPT permittivity and Born charges with their ground state (8 atoms, 112 k-points, further k-points of its own for the field's response): 18 s on 16 vCPUs (AMD EPYC).", "Together these used 17 vCPU-minutes."]}}